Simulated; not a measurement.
{"formula": "HfNiSn", "space_group": "F-43m", "property": "the elastic constants, and the bulk, shear and Young's moduli", "method": {"name": "small strains, starting from the crystal as relaxed in rVV10", "program": "VASP 6.6.1", "run_in": "rVV10", "as_run": ["VASP strained the relaxed crystal, in rVV10."], "in_general": "The cell is strained slightly along each independent direction, its atoms are relaxed, and the elastic constants are read from the stresses, in the ground state's own method and magnetic order. The moduli are Hill's means for a dense polycrystal at 0 K. They say how a perfect crystal gives at first, and nothing of when it yields or breaks. Our DFT code, VASP or ABINIT gives the forces and stresses, and our own scripts fit the constants to them. Outside our DFT code they also relax the atoms, and they correct VASP's stress for its cutoff."}, "notes": ["VASP strained the relaxed crystal, in rVV10."], "values": {"bulk_modulus_in_GPa": 124, "shear_modulus_in_GPa": 74, "Young's_modulus_in_GPa": 185}, "structure": {"cell": {"a": 6.156}, "sites": [["Hf", "4a", 0, 0, 0], ["Ni", "4c", 0.25, 0.25, 0.25], ["Sn", "4b", 0.5, 0.5, 0.5]], "relaxed_in": "rVV10", "starting_structure": "a calculated one from the Materials Project"}, "notes_on_the_results": {"notes": ["Elastic constants in GPa (atoms relaxed under strains of about 1%): C₁₁ = 230, C₁₂ = 71.5, C₄₄ = 70.7.", "A polycrystal, by Hill's mean: bulk modulus 124 GPa, shear modulus 74.0 GPa, Young's modulus 185 GPa, Poisson's ratio 0.25."]}, "run_times": {"this_calculation": ["The learned potential PET-OMat, finite-difference Hessian to precondition DFT's relaxation, 2 runs (3 atoms): 9 to 10 s each on 4 vCPUs (AMD EPYC).", "VASP, rVV10 relaxation in a fixed cell for the elastic constants, 2 runs (3 atoms, 17×17×17 k-mesh, 2 steps): 4.4 to 9.1 min each on 16 vCPUs (AMD EPYC).", "Together these used 3.6 vCPU-hours."]}}